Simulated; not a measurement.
{"property": "capture of carriers at a defect's level", "host": "β-Ga₂O₃", "formula": "Ga2O3", "space_group": "C2/m", "defect": "Mn on a site of Ga", "symbol": "Mn_Ga", "level": "(+1/0)", "lies_on": "site 2 of Ga's 2 kinds (6 O at a mean 2.00 Å in the crystal)", "series": ["Capture at the levels of Mn_Ga in β-Ga₂O₃", "Capture at the (+1/0) level of Mn_Ga in β-Ga₂O₃, alone and with a neighbouring defect", "Capture at the (+1/0) level of defects on a site of Ga in β-Ga₂O₃", "Capture at the (+1/0) level of Mn on a cation's site, in several hosts"], "method": "Every value is calculated by DFT, and not measured, in our plane-wave PAW DFT code. Each is under its method's name: the screened hybrid HSE06; DD-r²SCAN, which is r²SCAN with a share of 1/ε∞ = 0.265 of unscreened exact exchange; the middle-range hybrid HISS; or plain r²SCAN, whose gap is too narrow. The cell has 170 sites, on r²SCAN's lattice, with one mean-value k-point and smooth cutoffs centred on 510 eV (HSE06 and HISS) and 540 eV (DD-r²SCAN and r²SCAN). Each charge's start came from a search of many sites, shapes and spins in r²SCAN and HSE06. HSE06 relaxed those starts. To find two states that a downhill path joins, one charge's structure is then given the other charge and relaxed. Each method relaxed both states at those spins, and followed each along the line through the minima, with closed shells kept unpolarised. Lower electronic states were searched for at both minima's structures, and not at the other points. The points take a looser SCF tolerance than the default, which moved a test's energy by under 0.2 meV. Where the carrier leaves its orbital on the defect, the difference of the two curves is extended as a straight line. Levels have Kumagai and Oba's correction (Phys. Rev. B 89, 195205), and count from that method's own band edges. The ions beyond the cell are added, as a second vibration that a point charge displaces, to the relaxation energies, Huang–Rhys factors, light, barriers and cross-sections. Cross-sections follow Alkauskas, Yan and Van de Walle (Phys. Rev. B 90, 075202), on each method's anharmonic curves. All take HSE06's electron–phonon coupling with the bands within 26 meV of the edge, uncorrected for the cell's charge, and a point charge's Sommerfeld factor at HSE06's harmonic mean mass. That analysis is by our own code. There is no spin–orbit coupling, dispersion term, vibrational entropy or narrowing of the gap by vibrations.", "lab_check": {"result": "This kind missed most of the marks that were set before it was compared with measurements. Only its levels passed. The figures are HSE06's, mostly for Si, Ge and GaN, and no gate oxide or silicon nitride was checked.", "levels": "Passed in HSE06 and DD-r²SCAN, and missed in the other two. 55 of 57 were found, and missed by 0.13 eV on average (10% of the gap), and by up to 0.67. DD-r²SCAN's missed by 0.13, HISS's by 0.18 and r²SCAN's by 0.28. Differences within a host missed by 0.14 eV, which is 90% of their mean size, though those over 0.2 eV had the right sign in 93% of pairs. The only three in oxides (Ga₂O₃ and ZnO) were all about 0.4 eV too shallow (34 to 71% of their depth). HSE06's gaps of GaN and AlN are 8% too narrow, and the other hybrids' 5 to 16% too wide. Oxides' gaps may be further off.", "relaxation_energies": "Missed. 20 were too large by 0.17 eV on average (53% of the measured mean), as an offset and not a factor, and the other hybrids' were larger still. In GaN about 0.07 eV of that comes from how the measured ones are defined. Changes within a host were good to 28%, and those over 0.1 eV had the right sign in 96% of pairs. Ten phonon energies were 37% too low, largely as they leave out the ions beyond the cell.", "light": "Missed. All 16 energies were too low, by 0.45 eV on average (17%; DD-r²SCAN's missed by 12% and HISS's by 11%) and by up to 1.3 in ZnO, though changes over 0.2 eV within a host all had the right sign. Ten widths in GaN were within 11% on average, but their order was unreliable.", "cross_sections": "Missed badly. 30 of 44 got a value. The 16 that release under three times their relaxation energy were off by a median factor of 10, and by up to 10⁵. The other 14 were off by a median factor of about 6,000, and by up to 10¹⁰ or more, nearly all too low, as were all 7 at attractive centres.", "barriers": "Missed. The cross-sections' own had a value for only 11, which missed by 0.02 eV on average, or as much as their size. Of the 16 classical barriers on the curves, 8 were under 0.1 eV, and the rest were 0.12 to 2.3 eV. So a high barrier or a small cross-section here doesn't show that the real capture is slow."}, "known_error": "A random sample, of 69 levels of 25 defects, was repeated in HSE06 in a cell about twice as large, at one k-point. In gaps over 2 eV the levels moved by 0.3% of the gap on average, the relaxation energies by 1.5% of their mean and the barriers by 5% of theirs. In narrower gaps those were 1.3%, 7% and 27%, the last mostly in a few cases. Cross-sections typically moved under twofold, but at worst by over 10⁵ (in Ge). By the later, fuller set of those repeats, about one in nine distances between the minima, and one in seven Huang–Rhys factors, moved by 10% or more. Searching 26 crossings in all coordinates changed their barriers by about 20% of their mean, and lowered 5 by over 0.1 eV. In a small cell, VASP's HSE06 repeated 172 sums of the two relaxation energies to 0.3% of their mean in the wider gaps, and to 0.5% in the narrower. In one more it ended in another electronic state, and was 55% higher. A barrier that rests on an extended curve is rough. Searching 47 defects again, with three times the random moves, found a state that was over 0.1 eV lower at 5 of their 154 stable charges (3%), all in oxides.", "definitions": "Q is the mass-weighted distance along the straight line from the higher charge's minimum (x = 0) to the lower's (x = 1). A charge's relaxation energy is its energy at the other's structure above its own minimum. Its phonon energy is from the cell's curvature along Q about that minimum, and its Huang–Rhys factor counts the phonons in its relaxation. A barrier on the curves is the least classical energy at which the two states meet, with the carrier at its band's edge. Tunnelling or a crossing off the line can make a real activation energy far lower, and a repulsive centre's field adds to it. Marcus's is (released − λ)²/4λ, for the mean relaxation energy λ, where the two are within twofold. A capture is inverted if it releases more than the final charge's relaxation energy. Light's energies are vertical ones, between the level and that band's edge. They're given where they lie in the gap and both charges keep the carrier on the defect, and don't show that it glows. A width is at half height, for a Gaussian. It takes one vibration along the line for all those in the cell, and so is narrower than they would give wherever soft and stiff ones both take part. A cross-section is for direct capture by many phonons alone, into one final structure, and is the coefficient over √(3kT/m), with the density-of-states mass. It leaves out capture through excited or hydrogen-like states, other vibrations, Auger capture and light, so a real one can be far larger. The carrier is taken to be in its band, though many oxides trap holes by themselves. A host's atom between the sites, with an empty site beside it, has sometimes just swung aside by about 1 Å, with its bonds whole. A small v is a vacancy.", "notes_with_values_in_HSE06_unless_they_name_another_method": ["In this host HSE06 traps a hole with no defect, about 0.24 eV from its band's edge. So a defect binds one only by as much as its level is deeper than that."], "band_gap_eV": {"HSE06": 4.21, "DD-r²SCAN": 5.54, "HISS": 5.39, "r²SCAN": 3.02}, "level_above_valence_band_eV": {"HSE06": 2.12, "DD-r²SCAN": 2.5, "HISS": 2.3, "r²SCAN": 1.87}, "distance_between_the_minima_u½Å": {"HSE06": 2.08, "DD-r²SCAN": 2.06, "HISS": 2.14, "r²SCAN": 1.98}, "longest_move_of_an_atom_Å": {"HSE06": 0.24, "DD-r²SCAN": 0.24, "HISS": 0.24, "r²SCAN": 0.23}, "part_of_each_relaxation_energy_from_ions_beyond_the_cell_eV": 0.3, "states": [{"charge": 1, "net_spin_μB": 3, "structure_in_HSE06": "One Mn lies on a 6-fold site of Ga, with 6 O at 1.87 to 1.97 Å.", "relaxation_energy_eV": {"HSE06": 1.25, "DD-r²SCAN": 1.29, "HISS": 1.35, "r²SCAN": 1.15}, "phonon_energy_meV": {"HSE06": 48, "DD-r²SCAN": 49, "HISS": 49, "r²SCAN": 47}, "Huang_Rhys_factor": {"HSE06": 24.0, "DD-r²SCAN": 24.0, "HISS": 25.0, "r²SCAN": 22.0}}, {"charge": 0, "net_spin_μB": 4, "structure_in_HSE06": "One Mn lies on a 6-fold site of Ga, with 6 O at 1.92 to 2.21 Å.", "relaxation_energy_eV": {"HSE06": 1.35, "DD-r²SCAN": 1.41, "HISS": 1.47, "r²SCAN": 1.21}, "phonon_energy_meV": {"HSE06": 42, "DD-r²SCAN": 44, "HISS": 43, "r²SCAN": 42}, "Huang_Rhys_factor": {"HSE06": 29.0, "DD-r²SCAN": 29.0, "HISS": 31.0, "r²SCAN": 25.0}}], "electron_capture": {"reaction": "Mn_Ga(+1) + e⁻ → Mn_Ga(0)", "centre": "attractive", "energy_released_eV": {"HSE06": 2.09, "DD-r²SCAN": 3.04, "HISS": 3.1, "r²SCAN": 1.15}, "barrier_rests_on_an_extended_curve_in": "HSE06, DD-r²SCAN and HISS", "barrier_on_the_curves_eV": {"HSE06": 0.12, "DD-r²SCAN": 0.54, "HISS": 0.53, "r²SCAN": 0.0}, "Marcus's_barrier_eV": {"HSE06": 0.12, "DD-r²SCAN": 0.53, "HISS": 0.5, "r²SCAN": 0.0}, "emitted_light_eV": {"HSE06": 0.74, "DD-r²SCAN": 1.64, "HISS": 1.62}, "its_width_at_0_K_eV": {"DD-r²SCAN": 0.65, "HISS": 0.65}, "absorbed_light_that_frees_the_carrier_eV": {"HSE06": 3.34, "DD-r²SCAN": 4.33, "HISS": 4.45, "r²SCAN": 2.3}, "doubts_on_the_cross_section": "With the coupling at Mn_Ga(+1) instead, HSE06 gives 2e-18 cm². An attractive centre often captures much faster through its hydrogen-like states.", "direct_multiphonon_cross_section_at_300_K_cm²": {"HSE06": 1.2e-15, "DD-r²SCAN": 3e-19, "HISS": 3.7e-19, "r²SCAN": 1.6e-14}, "its_range_among_the_hybrids_in_decades": 3.6, "in_HSE06": {"coupling_eV_per_u½Å": 0.023, "coupling_taken_at": "Mn_Ga(0)", "Sommerfeld_factor_at_300_K": 7.7, "coefficient_at_300_K_cm³_per_s": 2.8e-08, "cross_section_cm²": {"150 K": 1.6e-15, "450 K": 1.3e-15}, "its_activation_energy_near_300_K_eV": 0.0}}, "hole_capture": {"reaction": "Mn_Ga(0) + h⁺ → Mn_Ga(+1)", "centre": "neutral", "energy_released_eV": {"HSE06": 2.12, "DD-r²SCAN": 2.5, "HISS": 2.3, "r²SCAN": 1.87}, "barrier_on_the_curves_eV": {"HSE06": 0.19, "DD-r²SCAN": 0.38, "HISS": 0.21, "r²SCAN": 0.14}, "Marcus's_barrier_eV": {"HSE06": 0.13, "DD-r²SCAN": 0.25, "HISS": 0.14, "r²SCAN": 0.1}, "emitted_light_eV": {"HSE06": 0.86, "DD-r²SCAN": 1.21, "HISS": 0.94, "r²SCAN": 0.72}, "its_width_at_0_K_eV": {"HSE06": 0.56, "DD-r²SCAN": 0.57, "HISS": 0.58, "r²SCAN": 0.55}, "absorbed_light_that_frees_the_carrier_eV": {"HSE06": 3.46, "DD-r²SCAN": 3.9, "HISS": 3.77}, "direct_multiphonon_cross_section_at_300_K_cm²": {"HSE06": 3.3e-17, "DD-r²SCAN": 7e-19, "HISS": 1.9e-17, "r²SCAN": 8.9e-17}, "its_range_among_the_hybrids_in_decades": 1.7, "in_HSE06": {"coupling_eV_per_u½Å": 0.01, "coupling_taken_at": "Mn_Ga(+1)", "Sommerfeld_factor_at_300_K": 1.0, "coefficient_at_300_K_cm³_per_s": 2e-10, "cross_section_cm²": {"150 K": 2.1e-17, "450 K": 5.9e-17}, "its_activation_energy_near_300_K_eV": 0.03}}, "agreement_between_methods": {"the_level_lies": {"in the gap's upper half": "HSE06 and r²SCAN", "in the gap's lower half": "DD-r²SCAN and HISS"}, "the_lower_barrier_on_the_curves_is": {"the electron's": "HSE06 and r²SCAN", "the hole's": "DD-r²SCAN and HISS"}, "the_electron's_capture_is": {"inverted": "HSE06, DD-r²SCAN and HISS", "not inverted": "r²SCAN"}, "the_hole's_capture_is": {"inverted": "HSE06, DD-r²SCAN, HISS and r²SCAN"}, "range_of_λ_among_the_hybrids_as_percent_of_its_mean": 8}, "atoms_in_HSE06": {"orbital_that_takes_the_carrier": "By Löwdin's projections at x = 0.5 and one k-point, which can make like atoms differ, it has 48% on Mn1 (mostly d), 17% on O1 (mostly p), 12% on O5 (mostly p) and 6% on O2 (mostly p), and 0% on the half of the atoms that is furthest from the defect.", "bonds_and_near_distances_that_change_most_Å_from_+1_to_0": ["O5–Mn1 1.968 → 2.213", "O1–Mn1 1.873 → 2.074", "Ga1–O1 2.003 → 1.898", "Ga2–O5 2.128 → 2.027", "Ga3–O5 2.051 → 1.969", "Ga4–O1 1.873 → 1.811"], "columns": "atom | place at x = 0, in Å from the defect's middle | move to x = 1, in Å | moments at x = 0 and 1, in μB | Bader charges likewise", "nearest_atoms": ["Mn1 | 0.00 0.00 0.00 | 0.01 0.01 -0.03 | 2.88 3.67 | 2.09 1.91", "O1 | 0.31 1.43 -1.17 | 0.10 0.20 -0.10 | 0.02 0.09 | -1.23 -1.34", "O2 | 0.31 -1.43 -1.17 | 0.02 -0.08 -0.01 | 0.02 0.03 | -1.23 -1.30", "O3 | -1.85 0.00 -0.37 | -0.02 0.01 -0.03 | 0.03 0.03 | -1.25 -1.30", "O4 | 1.83 0.00 0.57 | 0.02 -0.01 0.03 | -0.01 0.01 | -1.26 -1.31", "O5 | -0.17 -1.44 1.33 | 0.02 -0.19 0.11 | -0.01 0.06 | -1.28 -1.35", "O6 | -0.17 1.44 1.33 | 0.01 0.06 0.01 | -0.01 0.01 | -1.28 -1.32", "Ga1 | 0.00 3.06 -0.04 | 0.02 0.01 -0.05 | 0.01 0.01 | 2.05 2.05", "Ga2 | 0.01 -3.06 -0.05 | -0.01 0.01 0.04 | 0.01 0.01 | 2.05 2.05", "Ga3 | 1.75 -1.53 2.05 | -0.04 -0.02 0.02 | 0.01 0.01 | 2.05 2.05", "Ga4 | -0.11 1.50 -2.99 | 0.00 0.05 -0.01 | 0.01 0.01 | 1.98 1.97"]}, "curves_in_HSE06": {"columns": "x | Q in u½Å | the cell's energy in eV above its own minimum, of Mn_Ga(+1) | of Mn_Ga(0). Brackets mark a point that the curve leaves out, as one charge's electrons are changing their state there or before it, and a dash one that wasn't obtained.", "points": ["-1.27 | -2.65 | 2.641 | –", "-0.98 | -2.04 | 1.434 | –", "-0.68 | -1.41 | 0.630 | –", "-0.36 | -0.75 | 0.165 | (1.741)", "0.00 | 0.00 | 0.000 | 1.049", "0.25 | 0.52 | 0.070 | 0.577", "0.50 | 1.04 | 0.265 | 0.248", "0.75 | 1.56 | 0.566 | 0.060", "1.00 | 2.08 | 0.956 | 0.000", "1.38 | 2.87 | 1.681 | 0.127", "1.83 | 3.82 | (2.659) | 0.579", "2.32 | 4.83 | – | 1.377", "2.86 | 5.96 | – | 2.575"]}, "repeats": {"HSE06_in_80_sites_at_one_k_point": {"level_above_valence_band_eV": 2.1, "distance_u½Å": 1.92, "relaxation_energies_eV": [1.26, 1.34], "barriers_eV": {"electron": 0.13, "hole": 0.17}, "sum_of_that_cell's_own_two_relaxation_energies_at_those_structures_eV": {"HSE06 in our DFT code": 1.838, "HSE06 in VASP 6.6.1, at 600 eV": 1.811, "the RPA on HSE06's orbitals, in our DFT code, for which one k-point is rough, above all in a narrow gap": 1.784}}, "HSE06_in_340_sites_at_one_k_point": {"level_above_valence_band_eV": 2.11, "distance_u½Å": 2.11, "relaxation_energies_eV": [1.25, 1.35], "barriers_eV": {"electron": 0.12, "hole": 0.19}, "cross_sections_at_300_K_cm²": {"electron": 9.5e-16, "hole": 2.4e-17}}}, "host_crystal": {"primitive_cell_Å": ["0.0000 3.0398 0.0000", "-1.3888 0.0000 5.6410", "6.1283 -1.5199 0.0022"], "supercell_matrix": [[-2, -2, -1], [-4, 1, 0], [1, -1, -2]], "nearest_image_Å": 12.6, "means_over_directions_in_r²SCAN": {"optical_permittivity": 3.78, "static_permittivity": 11.0, "mean_longitudinal_optical_phonon_meV": 80}, "masses_of_one_band_and_valley_in_HSE06": {"electron": {"density_of_states": 0.27, "harmonic_mean": 0.27}, "hole": {"density_of_states": 3.7, "harmonic_mean": 3.6}}}, "run_times": ["HSE06 relaxation and search for lower electronic states in our DFT code, 3 runs (170 atoms): 32 to 44 s each on one H200.", "HSE06 in our DFT code: both charges' relaxations, the points of both curves, and the searches for lower electronic states, 3 runs (80 to 340 atoms): 129 to 886 s each on one H200.", "HSE06 relaxation of the perfect supercell, and band edges in the primitive cell, in our DFT code, 3 runs (80 to 340 atoms): 13 to 27 s each on one H200.", "HSE06 electron–phonon couplings with the band edges in our DFT code, 2 runs (170 to 340 atoms): 209 to 1,038 s each on one H200.", "DD-r²SCAN in our DFT code: both charges' relaxations, the points of both curves, and the searches for lower electronic states (170 atoms): 346 s on one H200.", "DD-r²SCAN relaxation of the perfect supercell, and band edges in the primitive cell, in our DFT code (170 atoms): 17 s on one H200.", "HISS in our DFT code: both charges' relaxations, the points of both curves, and the searches for lower electronic states (170 atoms): 317 s on one H200.", "HISS relaxation of the perfect supercell, and band edges in the primitive cell, in our DFT code (170 atoms): 51 s on one H200.", "r²SCAN in our DFT code: both charges' relaxations, the points of both curves, and the searches for lower electronic states (170 atoms): 963 s on 32 vCPUs (AMD EPYC).", "r²SCAN relaxation of the perfect supercell, and band edges in the primitive cell, in our DFT code (170 atoms): 20 s on 32 vCPUs (AMD EPYC).", "two points in the RPA on HSE06's orbitals in our DFT code, in the small cell, 2 runs (80 atoms): 180 to 188 s each on one H200."]}